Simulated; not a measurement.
{"formula": "SrRh4Si3", "space_group": "P4/mmm", "property": "Bader charges", "method": {"name": "r²SCAN, with Bader's analysis of the density", "program": "our DFT code", "known_error": "In our tests on over 100 crystals, our DFT code's and VASP's mean charges of an element differed by 0.01 e in the median, and by about 0.3 e at most, in perchlorates, where our DFT code's match a calculation with all the electrons."}, "notes": ["Sites are numbered by element in the order of the structure's list, and are given only where an element's atoms differ by 0.05 e or more.", "A Bader charge is not an oxidation state: in a salt it's usually smaller, and in an alloy it also counts how the atoms share the space.", "Our own script averages the atoms' charges, and gives any maximum of the density on a bond between two like atoms of a non-metal or metalloid to those atoms.", "Electrons between the atoms, as in an electride, count as an atom's unless the density has a maximum there."], "values": {"mean_charges_e": {"Sr": 1.37, "Rh": -0.84, "Si": 0.66}, "charges_of_unlike_sites_e": {"Si1": 0.87, "Si2": 0.56}, "mean_basin_volumes_Å3": {"Sr": 17.1, "Rh": 18.9, "Si": 13.4}}, "structure": {"cell": {"a": 4.05, "c": 8.101}, "sites": [["Sr", "1a", 0, 0, 0], ["Rh", "4i", 0, 0.5, 0.327], ["Si", "1b", 0, 0, 0.5], ["Si", "2h", 0.5, 0.5, 0.1839]], "relaxed_in": "r²SCAN", "starting_structure": "a calculated one from the Alexandria database"}, "ground_state": {"method": "r²SCAN", "program": "our DFT code", "energy_above_hull_meV_per_atom": 28, "magnetic_order": "none"}, "run_times": {"this_property": ["Our DFT code, r²SCAN single point with Bader charges (8 atoms, 648 k-points): 22 s on 4 vCPUs (AMD EPYC)."]}}